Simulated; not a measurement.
{"material": "amorphous SiO₂/largely crystalline HfO₂ with an oxide layer of 75% Ba and 25% Ta", "family": "dipole layers between amorphous silica and largely crystalline hafnia", "design": {"dopant": "Ta", "codopant": "Ba", "share": 75}, "added_cations_1e14_per_cm2": {"Ba": 5.44, "Ta": 1.81}, "method": "Learned potentials made this structure. NEP89 quenched the two films, and PET-MAD relaxed them, and then, with every mass set to 25 u, melted the middle of the stack at 5000 K, held it at 3200 K for 4.5 ps, cooled it to 1400 K in 9 ps and then to 100 K, and relaxed it. r²SCAN at 500 eV (PAW, Γ point, dipole correction) then relaxed it for up to 12 steps, towards 0.12 eV/Å. Atoms tagged 0 stayed where the potentials put them, and those tagged 2 moved as one body. The undoped stacks' and crystalline oxides' values were calculated beforehand in the DFT code, with the same PAW files. A threshold shift is the vacuum step of a blank, which is the same stack with a layer of HfO₂, less this stack's.", "check_against_measurements": "This method missed its check: for six elements, differences between mean shifts were 0.32 V off, where 0.25 was allowed and predicting no change gives 0.44. That supports a large change's direction, and not its size. The other quantities are unchecked. No measured shift was compared for Ba.", "limits": "There is no silicon channel, gate metal or fixed charge, and the layer was put at the interface by hand. The potentials have no explicit long-range electrostatics. PET-MAD's energies favour large dipoles more than r²SCAN's do, so it probably exaggerates differences between layers. The slab's free faces can set its gap. The melt's height is fixed by an assumed volume for each oxide, which the added thickness mostly repeats.", "note": "This is one small glass. Its step scatters from glass to glass by 0.6 to 1.2 V, depending on the layer, so only the mean of many is a prediction. A state's shares are as the DFT code divides it among the atoms, and another division would give other shares.", "zero_of_the_shifts": "The blank only adds HfO₂ to HfO₂, which should shift nothing, yet its vacuum step lies 0.26 ± 0.05 V from that of the stack with no layer, for an unknown cause. So the zero of these shifts is unsure by about that much, and those from the blank were mostly more negative than the measured ones.", "threshold_shift_of_all_cells_V": {"mean": -1.09, "standard_error": 0.079, "cells": 127, "mean_from_the_stack_with_no_layer": -0.825}, "r2SCAN": {"vacuum_step_hafnia_less_silica_eV": -1.581, "slab_gap_eV": 3.779, "highest_filled_state_shares": {"Si": 0.04, "O": 0.95, "Hf": 0.0, "Ba": 0.01, "Ta": 0.0}, "lowest_empty_state_shares": {"Si": 0.0, "O": 0.43, "Hf": 0.53, "Ba": 0.04, "Ta": 0.0}, "threshold_shift_V": 0.073, "largest_force_left_eV_per_angstrom": 0.165, "dopants": {"Ba": {"effective_coordination_number": 5.08, "oxygen_bond_angstrom": 2.692, "share_of_its_oxygens_on_Si": 0.58, "share_of_its_oxygens_on_Hf": 0.35}, "Ta": {"effective_coordination_number": 4.32, "oxygen_bond_angstrom": 1.887, "share_of_its_oxygens_on_Si": 0.33, "share_of_its_oxygens_on_Hf": 0.22}}, "Si_O_Si_bridges": 42, "oxygens_on_one_Si": 12, "O_O_bonds": 0}, "structure_from_the_learned_potentials": {"cell_angstrom": [10.5, 10.5, 30.0], "elements": "Si O O O O O O Si O Si O O Si O Si Si O O O O O O O Si O Si Si Si O Si O O Si O Si O O O Si Si O O O O O O Si Si O O O O O O Si Si O O O O O Si Si O O O O Si O Si O Si O Hf Hf O Hf Hf Hf O O Hf Hf O O Hf Hf O Hf O O O O O O O Hf O Hf Hf O O O Hf O O O O O O Hf O O Hf O O O Hf O O O Hf O O O Hf O Hf O O O O O O O Hf Hf O Hf Hf O O O O O O O Ba Ba O Ba Ba O O O O Ba O O Ta O Ba Ta", "tags": "0001010101010001011001101010100111000001011010011110001100101100101111101222212122212212112121222111122122112211111112222221122111212121122121111111111111111111111", "positions_angstrom": [[4.192, 7.309, 6.483], [10.113, 2.678, 7.159], [5.676, 0.878, 5.361], [5.419, 0.757, 10.222], [7.445, 2.252, 6.867], [4.391, 7.209, 12.796], [2.158, 2.069, 6.638], [5.255, 9.94, 11.153], [2.629, 6.923, 6.256], [0.262, 2.494, 12.017], [1.363, 6.406, 8.584], [0.156, 8.366, 9.877], [7.486, 5.762, 8.818], [6.693, 7.176, 8.705], [5.198, 10.013, 6.18], [8.182, 2.27, 10.507], [8.448, 8.192, 6.617], [7.85, 5.184, 10.263], [9.528, 3.037, 11.055], [10.499, 6.681, 6.216], [5.989, 3.708, 5.494], [3.951, 2.972, 10.247], [10.418, 5.935, 10.828], [3.377, 1.341, 7.434], [5.218, 1.018, 15.066], [1.363, 6.176, 6.956], [6.324, 4.447, 17.114], [5.959, 2.256, 6.244], [4.11, 10.293, 12.259], [1.162, 3.162, 7.32], [6.44, 9.789, 7.202], [6.72, 2.979, 10.28], [0.954, 6.917, 10.054], [9.264, 9.779, 11.504], [8.837, 1.728, 7.464], [5.156, 6.067, 6.124], [8.263, 9.516, 9.02], [6.666, 4.734, 7.864], [5.213, 7.354, 9.322], [2.289, 4.256, 13.416], [4.788, 8.552, 5.577], [5.222, 2.236, 12.4], [4.65, 6.174, 10.301], [4.737, 2.256, 7.344], [7.82, 1.318, 11.765], [1.644, 3.34, 8.875], [6.424, 5.077, 6.27], [7.982, 10.355, 12.405], [6.645, 9.529, 11.893], [3.11, 4.985, 12.215], [0.821, 3.837, 12.775], [8.926, 6.031, 8.134], [8.643, 1.626, 9.072], [3.774, 10.405, 6.85], [5.339, 2.287, 10.802], [8.841, 6.003, 11.275], [4.245, 7.67, 8.081], [7.83, 5.786, 5.769], [4.988, 8.699, 10.186], [1.404, 4.589, 6.633], [1.87, 5.153, 14.688], [9.104, 8.802, 10.221], [8.938, 6.659, 6.624], [8.978, 0.225, 6.852], [8.006, 10.024, 13.941], [2.813, 1.052, 8.931], [2.265, 7.167, 11.0], [2.504, 2.367, 9.848], [1.562, 1.939, 11.098], [3.66, 6.416, 11.64], [8.514, 5.718, 12.796], [8.029, 9.513, 7.41], [6.071, 9.846, 19.046], [9.697, 1.559, 24.212], [4.449, 9.393, 23.111], [0.95, 7.954, 24.635], [6.198, 1.558, 24.212], [0.906, 3.19, 19.414], [9.697, 6.809, 24.211], [4.395, 9.694, 21.044], [2.699, 8.276, 22.818], [7.947, 9.396, 23.114], [2.698, 6.806, 24.208], [4.499, 4.415, 20.756], [0.945, 5.513, 24.577], [0.948, 4.142, 23.109], [9.662, 5.867, 20.454], [7.943, 5.515, 24.584], [2.654, 0.557, 20.523], [0.96, 6.894, 20.639], [7.949, 2.708, 24.638], [9.474, 7.177, 15.319], [6.198, 3.028, 22.823], [9.82, 9.73, 18.953], [7.949, 7.957, 24.639], [4.447, 7.954, 24.637], [7.946, 4.145, 23.112], [2.891, 7.193, 18.94], [7.845, 8.475, 19.238], [6.202, 0.699, 20.512], [7.955, 9.707, 20.911], [2.698, 3.026, 22.817], [4.446, 2.705, 24.637], [4.459, 8.453, 19.502], [7.943, 0.266, 24.587], [9.686, 0.306, 22.627], [6.18, 5.629, 16.061], [2.753, 9.722, 18.991], [0.95, 2.704, 24.636], [2.693, 0.302, 22.626], [2.733, 5.811, 20.494], [7.617, 3.42, 17.003], [4.461, 6.949, 20.901], [4.29, 3.109, 19.158], [3.088, 2.939, 13.941], [0.981, 9.657, 20.952], [1.079, 8.273, 17.217], [0.948, 9.392, 23.11], [9.697, 8.28, 22.823], [6.193, 0.305, 22.627], [0.945, 0.263, 24.579], [4.448, 4.143, 23.11], [2.694, 5.551, 22.625], [4.355, 1.672, 20.677], [6.593, 4.812, 18.758], [6.198, 6.806, 24.211], [6.192, 5.554, 22.625], [6.232, 5.864, 20.495], [0.96, 4.415, 21.002], [2.553, 4.485, 18.928], [4.448, 0.263, 24.582], [9.788, 4.489, 18.986], [6.199, 8.279, 22.823], [0.931, 1.706, 20.793], [9.686, 5.555, 22.626], [8.048, 3.202, 19.175], [9.709, 0.545, 20.463], [9.698, 3.03, 22.823], [2.698, 1.556, 24.209], [1.005, 8.383, 19.248], [4.448, 5.512, 24.581], [7.944, 6.97, 20.717], [7.939, 4.415, 20.906], [2.569, 1.965, 18.824], [6.175, 2.199, 19.055], [8.021, 1.71, 20.635], [10.421, 1.355, 13.041], [9.686, 4.754, 14.795], [1.766, 0.386, 16.598], [7.903, 8.736, 17.226], [6.751, 7.432, 13.885], [3.366, 5.903, 16.478], [4.815, 3.76, 17.288], [9.629, 7.279, 18.821], [6.092, 7.339, 19.019], [2.621, 0.254, 14.346], [1.364, 9.784, 12.43], [9.983, 10.042, 15.911], [8.357, 7.523, 10.858], [9.712, 8.4, 16.639], [9.787, 1.992, 18.824], [7.53, 0.718, 16.105], [4.082, 1.274, 13.703]]}, "structure_after_r2SCAN": {"cell_angstrom": [10.5, 10.5, 30.0], "elements": "Si O O O O O O Si O Si O O Si O Si Si O O O O O O O Si O Si Si Si O Si O O Si O Si O O O Si Si O O O O O O Si Si O O O O O O Si Si O O O O O Si Si O O O O Si O Si O Si O Hf Hf O Hf Hf Hf O O Hf Hf O O Hf Hf O Hf O O O O O O O Hf O Hf Hf O O O Hf O O O O O O Hf O O Hf O O O Hf O O O Hf O O O Hf O Hf O O O O O O O Hf Hf O Hf Hf O O O O O O O Ba Ba O Ba Ba O O O O Ba O O Ta O Ba Ta", "tags": "0001010101010001011001101010100111000001011010011110001100101100101111101222212122212212112121222111122122112211111112222221122111212121122121111111111111111111111", "positions_angstrom": [[4.192, 7.309, 6.483], [10.113, 2.678, 7.159], [5.676, 0.878, 5.361], [5.509, 0.88, 10.018], [7.445, 2.252, 6.867], [4.255, 7.192, 12.937], [2.158, 2.069, 6.638], [5.418, 10.071, 10.961], [2.629, 6.923, 6.256], [0.333, 2.6, 11.971], [1.363, 6.406, 8.584], [0.203, 8.4, 9.829], [7.486, 5.762, 8.818], [6.693, 7.176, 8.705], [5.198, 10.013, 6.18], [8.272, 2.42, 10.448], [8.448, 8.192, 6.617], [7.867, 5.301, 10.3], [9.658, 3.166, 10.933], [10.499, 6.681, 6.216], [5.989, 3.708, 5.494], [4.026, 3.074, 10.038], [10.468, 5.981, 10.825], [3.377, 1.341, 7.434], [5.46, 1.106, 14.837], [1.363, 6.176, 6.956], [6.862, 5.162, 16.631], [5.959, 2.256, 6.244], [4.319, 10.349, 12.116], [1.162, 3.162, 7.32], [6.44, 9.789, 7.202], [6.809, 3.107, 10.151], [0.991, 6.962, 10.037], [9.396, 9.993, 11.336], [8.837, 1.728, 7.464], [5.156, 6.067, 6.124], [8.263, 9.516, 9.02], [6.666, 4.734, 7.864], [5.213, 7.354, 9.322], [2.376, 4.239, 13.424], [4.788, 8.552, 5.577], [5.244, 2.384, 12.199], [4.682, 6.239, 10.386], [4.737, 2.256, 7.344], [7.89, 1.573, 11.774], [1.644, 3.34, 8.875], [6.424, 5.077, 6.27], [8.163, 10.577, 12.273], [6.848, 9.763, 11.662], [3.124, 4.956, 12.166], [0.85, 3.877, 12.886], [8.926, 6.031, 8.134], [8.643, 1.626, 9.072], [3.774, 10.405, 6.85], [5.41, 2.412, 10.603], [8.908, 6.085, 11.28], [4.245, 7.67, 8.081], [7.83, 5.786, 5.769], [5.106, 8.741, 10.144], [1.404, 4.589, 6.633], [2.122, 5.16, 14.724], [9.176, 8.881, 10.19], [8.938, 6.659, 6.624], [8.978, 0.225, 6.852], [8.162, 10.14, 13.783], [2.813, 1.052, 8.931], [2.289, 7.201, 11.002], [2.563, 2.411, 9.819], [1.715, 2.104, 11.156], [3.633, 6.431, 11.681], [8.6, 5.821, 12.802], [8.029, 9.513, 7.41], [6.774, 10.653, 18.46], [10.359, 2.413, 23.665], [5.112, 10.246, 22.564], [1.613, 8.808, 24.089], [6.86, 2.411, 23.666], [1.567, 4.027, 18.886], [10.359, 7.662, 23.664], [5.086, 10.528, 20.472], [3.361, 9.13, 22.272], [8.609, 10.249, 22.568], [3.361, 7.659, 23.661], [5.145, 5.257, 20.261], [1.607, 6.367, 24.031], [1.61, 4.996, 22.563], [10.332, 6.683, 19.906], [8.605, 6.369, 24.038], [3.316, 1.401, 19.978], [1.621, 7.734, 20.113], [8.612, 3.562, 24.091], [10.421, 7.993, 14.673], [6.861, 3.882, 22.276], [10.434, 10.537, 18.421], [8.612, 8.811, 24.092], [5.11, 8.808, 24.09], [8.609, 4.999, 22.566], [3.528, 8.029, 18.386], [8.517, 9.254, 18.727], [6.858, 1.492, 19.959], [8.606, 10.537, 20.382], [3.361, 3.879, 22.271], [5.108, 3.558, 24.09], [5.113, 9.275, 18.926], [8.606, 1.12, 24.04], [10.348, 1.16, 22.08], [6.767, 6.377, 15.622], [3.39, 10.564, 18.457], [1.613, 3.558, 24.089], [3.356, 1.155, 22.079], [3.39, 6.658, 19.945], [8.198, 4.19, 16.517], [5.1, 7.804, 20.353], [4.954, 3.939, 18.654], [3.16, 2.9, 13.911], [1.628, 10.504, 20.404], [1.682, 9.144, 16.695], [1.611, 10.246, 22.563], [10.359, 9.134, 22.276], [6.856, 1.159, 22.08], [1.607, 1.117, 24.033], [5.11, 4.997, 22.563], [3.357, 6.405, 22.078], [5.022, 2.508, 20.155], [7.086, 5.537, 18.268], [6.861, 7.66, 23.665], [6.854, 6.408, 22.078], [6.864, 6.692, 19.964], [1.596, 5.26, 20.455], [3.222, 5.315, 18.411], [5.111, 1.117, 24.036], [10.427, 5.305, 18.418], [6.862, 9.133, 22.276], [1.58, 2.55, 20.262], [10.348, 6.409, 22.079], [8.688, 3.994, 18.661], [10.365, 1.369, 19.922], [10.36, 3.884, 22.276], [3.361, 2.41, 23.663], [1.671, 9.212, 18.715], [5.11, 6.366, 24.034], [8.609, 7.778, 20.185], [8.595, 5.242, 20.35], [3.23, 2.807, 18.335], [6.83, 2.964, 18.518], [8.678, 2.533, 20.107], [10.394, 1.405, 12.88], [9.983, 5.438, 14.815], [2.092, 1.396, 16.199], [8.531, 9.315, 16.708], [6.869, 7.738, 13.462], [3.82, 6.656, 15.755], [5.389, 4.444, 16.71], [10.312, 8.064, 18.296], [6.751, 8.138, 18.504], [2.859, 0.264, 14.216], [1.239, 9.705, 12.684], [10.438, 10.828, 15.422], [8.464, 7.643, 10.95], [10.341, 9.156, 16.091], [10.448, 2.804, 18.282], [7.844, 1.239, 15.724], [4.262, 1.29, 13.507]]}, "run_times": ["melt and quench of 2 cells with the learned potential PET-MAD, 64 runs (163 atoms): 2,052 to 5,131 s each on 4 vCPUs (AMD EPYC, Intel Xeon).", "r²SCAN relaxation, 128 runs (163 atoms): 124 to 1,197 s each on 16 vCPUs (AMD EPYC, Intel Xeon).", "HSE06 single point, 4 runs (163 atoms): 412 to 1,347 s each on 16 vCPUs (AMD EPYC, Intel Xeon)."]}